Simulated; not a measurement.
{"formula": "Co2GeS4", "space_group": "Fd-3m", "property": "orbital make-up of the electronic states", "method": {"name": "r²SCAN, with Löwdin's projections of the states", "program": "our DFT code", "known_error": "In our tests on 61 crystals, our DFT code and VASP agreed within 0.05 eV on a centre and 1 point on a share nine times in ten, but another choice of orbitals often changes a share by 10 to 60% of itself, and typically moves a centre by 0.1 eV, or by 0.3 for an early metal's d and 0.7 for a metal's p."}, "notes": ["Our DFT code projects the states on free atoms' orbitals, made orthogonal by Löwdin's method, and our own script averages over energy, so counts and shares are approximate.", "A shell's centre is the mean energy of the middle 80% of its filled states, over all its element's atoms, and its marks are the means around their 10% and 90% points. Its count includes its share of the bonds, so a formally empty shell has one too.", "Energies are from the Fermi level, and states are counted down to −12 eV, or −17 for Ge 4s, Ge 4p and S 3p. A shell may have gaps between its marks, so its centre is a mean and needn't be a level. Weight in a distant band can pull a mark far out, and the centre too.", "Densities of states are of both spins, and are converged to about 5%, except beside narrow peaks and in dips. Those at the Fermi level are averaged over about 0.1 eV, so beside a steep edge they take in its tail.", "The rest of the states lies in shells that aren't named, such as most elements' outer s, or in no orbital, as between the atoms. Most metals' empty p shells aren't projected on, so their neighbours' counts and shares take in part of that weight.", "The remaining notes are on the crystal's structure and ground state.", "Without a U, r²SCAN can turn an insulating sulfide or selenide with moments into a metal, as r²SCAN did GaV₄S₈ in our tests, though most such metals had no gap in HSE06 either.", "r²SCAN can give a metal moments that are too large, or that the real one lacks, and can choose the wrong order."], "structure": {"origin_choice": 2, "cell": {"a": 9.719}, "sites": [["Co", "16c", 0, 0, 0], ["Ge", "8b", 0.375, 0.375, 0.375], ["S", "32e", 0.2366, 0.2366, 0.2366]], "relaxed_in": "r²SCAN", "starting_structure": "a calculated one from the Open Quantum Materials Database"}, "values": {"filled_shells": {"Co 3d": {"electrons_per_atom": 7.7, "centre_eV": -2.05, "lower_mark_eV": -4.8, "upper_mark_eV": -0.9}, "Ge 4s": {"electrons_per_atom": 1.4, "centre_eV": -9.99, "lower_mark_eV": -15.3, "upper_mark_eV": -2.9}, "Ge 4p": {"electrons_per_atom": 2.2, "centre_eV": null, "lower_mark_eV": null, "upper_mark_eV": -1.7}, "S 3p": {"electrons_per_atom": 4.5, "centre_eV": -4.65, "lower_mark_eV": -7.5, "upper_mark_eV": -2.0}}, "states_at_the_fermi_level_per_eV_per_atom": 0.37, "mean_states_per_eV_per_atom_in_ranges_from_the_fermi_level": {"−1.5 to 0 eV": 0.78, "−0.3 to 0 eV": 0.34, "0 to 0.3 eV": 0.37, "0 to 1.5 eV": 0.43}, "shares_at_the_fermi_level_percent": {"Co 3d": 48, "S 3p": 37, "Ge 4p": 4, "Ge 4s": 2, "the rest": 8}, "states_at_the_fermi_level_per_eV_per_atom_of_its_element": {"Co 3d": 0.62, "Ge 4s": 0.063, "Ge 4p": 0.11, "S 3p": 0.24}}, "ground_state": {"method": "r²SCAN", "program": "our DFT code", "energy_above_hull_meV_per_atom": 93, "magnetic_order": "ferromagnetic"}, "notes_on_the_results": {"notes": ["Part of Ge 4p lies far down, among the s bands, which pull its lower mark down to −14.4 eV, and can pull its centre too, which comes out at −6.76 eV, so neither is given as a value.", "Within 1.5 eV of the Fermi level the density of states, per eV and atom and averaged over about 0.1 eV, is highest (2.17) at −1.20 eV. It stays above half of that from −1.43 to −1.02 eV. Within 1.5 eV of the Fermi level it is lowest (0.23) at −0.50 eV."]}, "run_times": {"this_property": ["Our DFT code, r²SCAN single point with density of states (14 atoms, 7×7×7 k-mesh, 12×12×12 k-mesh for the density of states, spin-polarised): 25 s on 16 vCPUs (AMD EPYC)."]}}